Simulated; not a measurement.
{"material": "amorphous Zr₀.₇P₀.₃O₁.₃₁N₀.₅₆ on monolayer WSe₂", "family": "amorphous insulators on monolayer channels", "design": {"channel": "WSe2", "host": "Zr", "guest": "P", "share": 0.3, "nitrogen": 0.3}, "what": "one periodic stack of amorphous Zr₀.₇P₀.₃O₁.₃₁N₀.₅₆ and monolayer WSe₂, with two interfaces", "formula": "W12Zr30H8N25O59P13Se24", "method": "A stack is periodic, with one perfect trigonal prismatic sheet of 12 formula units between the two faces of a film of the insulator. The film was melted and quenched alone by the learned potential PET-MAD, with every mass set to 25 u, and four hydrogens on each face, which extra anions balance (two H₂O in an oxide). Restraints kept it within 21 Å, the anions apart, and each hydrogen on an anion near its face. That potential, with D3's dispersion, laid the sheet on the film and set the stack's height. Then r²SCAN+rVV10 relaxed its atoms for up to about eight steps at Γ, and r²SCAN at one other k-point lined up the sheet and the film's middle by the potentials at their atoms. The insulator's edges are medians over 6 cells of the glass alone, which PET-MAD quenched and r²SCAN relaxed. They are from PBE0 with 1/ε∞ of exact exchange, in one snapshot of PET-MAD's zero-point and 300 K vibrations. The sheet is cut from the 2H crystal, as r²SCAN+rVV10 relaxes that. Its edges are the free sheet's in HSE06, each moved as spin–orbit coupling moves r²SCAN's. The code is our DFT code, but for the crystal, the spin–orbit shifts and the glass's ε∞, which are VASP's.", "check_against_measurements": {"summary": "This method failed its check, against 20 barriers for holes by photoemission on MoS₂ and WS₂ of one or more layers. A change of insulator was 1.31 eV off (root mean square), where 0.5 was allowed and predicting no change gives 1.28. The values were 1.0 eV off, and the worst, one each of TiO₂ and ZnO, 2.5 eV. Three changes of channel on silica were 0.95 eV off, against 0.57. Six conduction edges by internal photoemission were from 0.4 eV too low to 1.4 eV too high. These figures are from before hydrogen was tethered to the anions in the melt. The channel's gap, which the barrier for electrons subtracts, is unchecked, as are the density, the permittivity and the bonds.", "properties": {}}, "caveats": ["The barriers rest on the dipoles of the film's faces, which the potential and the assumed amount of hydrogen set, and the standard errors leave that out. The potential feels no long-range field, and nothing keeps a film unpolarised. So a stack's barriers are for the film's middle, between faces whose own can differ by 2 eV. An insulator that is grown on a sheet may meet it quite differently, and its screening of the sheet's gap isn't included.", "A stack has a gap if r²SCAN gives it over 0.3 eV at its one k-point. The others are averaged in, and the mean is unsound if they are the majority.", "By our own rule, a cell is partly crystallised if its cations' strongest Bragg peak is over half a perfect crystal's. Glassy ones have 0.15 to 0.4 of it, and some lie between.", "The hybrid's gaps of these glasses can miss those of real films by about 2 eV either way. Silica's is 9.9 eV against a measured 8.9 (Afanas'ev and Stesmans, 2000).", "The quick quench leaves defects in some films, such as molecules of water, or silicon with under four anions."], "this_stack": {"electron_barrier_ev": 0.488, "hole_barrier_ev": 2.235, "r2scan_gap_at_one_k_point_ev": 1.903}, "mean_of_all_stacks": {"electron_barrier_ev": 0.914, "hole_barrier_ev": 1.806, "percent_with_a_gap": 75.0}, "partly_crystallised": false, "strongest_bragg_peak_of_the_cations": 0.221, "closest_pair_across_without_hydrogen": {"atoms": "Se–O", "angstrom": 3.13}, "hydrogens_on_no_anion": 0, "oxygens_with_two_or_more_hydrogens": 0, "quench_ps": 14.1, "structure_from_learned_potential": {"lattice_angstrom": [[11.424, 0.0, 0.0], [-5.712, 9.894, 0.0], [0.0, 0.0, 26.813]], "sites_fractional": [["W", 0.1715, 0.6701, 0.0633], ["Se", 0.8384, 0.3367, 0.0016], ["Se", 0.8386, 0.3362, 0.1259], ["W", 0.3384, 0.0029, 0.0635], ["Se", 0.005, 0.6698, 0.0015], ["Se", 0.0058, 0.6702, 0.1261], ["W", 0.1713, 0.1696, 0.0636], ["Se", 0.839, 0.8369, 0.0016], ["Se", 0.8385, 0.8367, 0.1257], ["W", 0.338, 0.5035, 0.063], ["Se", 0.0048, 0.1695, 0.0015], ["Se", 0.0048, 0.17, 0.1256], ["W", 0.5047, 0.8368, 0.0633], ["Se", 0.1711, 0.503, 0.0011], ["Se", 0.1713, 0.5031, 0.125], ["W", 0.505, 0.3365, 0.0635], ["Se", 0.1718, 0.0031, 0.0016], ["Se", 0.1722, 0.0035, 0.1257], ["W", 0.6724, 0.6709, 0.0636], ["Se", 0.338, 0.3358, 0.0016], ["Se", 0.3386, 0.3374, 0.1251], ["W", 0.8379, 0.0031, 0.0636], ["Se", 0.5056, 0.67, 0.0013], ["Se", 0.5047, 0.6699, 0.125], ["W", 0.6719, 0.1699, 0.0636], ["Se", 0.3384, 0.8367, 0.0011], ["Se", 0.3379, 0.8361, 0.1255], ["W", 0.8401, 0.5034, 0.0642], ["Se", 0.5051, 0.1701, 0.0015], ["Se", 0.5051, 0.1705, 0.1254], ["W", 0.0054, 0.8364, 0.0637], ["Se", 0.674, 0.5036, 0.0028], ["Se", 0.6718, 0.5036, 0.1255], ["W", 0.0044, 0.3363, 0.0634], ["Se", 0.6717, 0.0033, 0.0014], ["Se", 0.6708, 0.0028, 0.1257], ["Zr", 0.5647, 0.7045, 0.5764], ["O", 0.2056, 0.7424, 0.6213], ["Zr", 0.3153, 0.2788, 0.5551], ["P", 0.5196, 0.4215, 0.8456], ["O", 0.7905, 0.7833, 0.6011], ["Zr", 0.7506, 0.7715, 0.6749], ["O", 0.1539, 0.098, 0.5376], ["O", 0.7523, 0.5801, 0.3686], ["O", 0.927, 0.807, 0.6911], ["N", 0.9291, 0.2645, 0.764], ["N", 0.4515, 0.9858, 0.7603], ["O", 0.1716, 0.3366, 0.5209], ["O", 0.2325, 0.4722, 0.3908], ["Zr", 0.5009, 0.9305, 0.5303], ["Zr", 0.3944, 0.8089, 0.6439], ["O", 0.595, 0.5551, 0.6191], ["O", 0.011, 0.8123, 0.5678], ["N", 0.3876, 0.6194, 0.2448], ["O", 0.5575, 0.7635, 0.6489], ["O", 0.4046, 0.0501, 0.8703], ["O", 0.4165, 0.7537, 0.5695], ["Zr", 0.2139, 0.2251, 0.7827], ["N", 0.7955, 0.3203, 0.5953], ["Zr", 0.7469, 0.3312, 0.5082], ["Zr", 0.1501, 0.9116, 0.5127], ["O", 0.324, 0.93, 0.5195], ["P", 0.255, 0.4975, 0.5278], ["Zr", 0.7979, 0.6098, 0.5656], ["O", 0.9538, 0.1508, 0.5736], ["N", 0.9948, 0.2789, 0.3698], ["Zr", 0.9928, 0.159, 0.4953], ["O", 0.8296, 0.0645, 0.4479], ["Zr", 0.186, 0.8747, 0.3913], ["Zr", 0.5779, 0.2005, 0.604], ["N", 0.6609, 0.5717, 0.7101], ["P", 0.4353, 0.0127, 0.2567], ["P", 0.2686, 0.3588, 0.6723], ["N", 0.2774, 0.569, 0.2443], ["O", 0.5708, 0.5491, 0.8135], ["O", 0.5128, 0.5742, 0.4187], ["Zr", 0.1162, 0.4514, 0.7443], ["O", 0.186, 0.8104, 0.7793], ["Zr", 0.3823, 0.6676, 0.4208], ["N", 0.16, 0.226, 0.704], ["Zr", 0.076, 0.7924, 0.6495], ["N", 0.4137, 0.3649, 0.6797], ["O", 0.5968, 0.1458, 0.5295], ["Zr", 0.3784, 0.2615, 0.3037], ["Zr", 0.0484, 0.5586, 0.4728], ["O", 0.1688, 0.5119, 0.5701], ["P", 0.9678, 0.4103, 0.3506], ["P", 0.1499, 0.3186, 0.3835], ["P", 0.3049, 0.8651, 0.7391], ["P", 0.8453, 0.7392, 0.3699], ["O", 0.2705, 0.2164, 0.2435], ["N", 0.2403, 0.5783, 0.4815], ["N", 0.4857, 0.7344, 0.3469], ["O", 0.3901, 0.29, 0.4824], ["N", 0.2375, 0.2686, 0.353], ["O", 0.2817, 0.0524, 0.3586], ["O", 0.0349, 0.6335, 0.7124], ["N", 0.3357, 0.8165, 0.3864], ["O", 0.9054, 0.544, 0.5217], ["O", 0.9356, 0.3272, 0.5041], ["P", 0.0416, 0.6653, 0.7709], ["Zr", 0.9655, 0.9775, 0.5936], ["O", 0.4721, 0.15, 0.2823], ["Zr", 0.5545, 0.4923, 0.4817], ["N", 0.4303, 0.9026, 0.2927], ["Zr", 0.3038, 0.1201, 0.6787], ["O", 0.0521, 0.064, 0.8056], ["O", 0.7725, 0.7754, 0.3294], ["P", 0.4621, 0.8636, 0.3467], ["Zr", 0.8479, 0.4333, 0.6673], ["Zr", 0.7331, 0.8525, 0.4775], ["O", 0.3925, 0.1934, 0.6017], ["O", 0.6686, 0.8994, 0.5431], ["N", 0.7447, 0.431, 0.2372], ["O", 0.1022, 0.7542, 0.4595], ["O", 0.6361, 0.3799, 0.6524], ["O", 0.7037, 0.2332, 0.4354], ["O", 0.9183, 0.9569, 0.5124], ["O", 0.681, 0.1798, 0.8053], ["N", 0.2571, 0.9215, 0.6933], ["O", 0.8618, 0.9897, 0.6589], ["O", 0.2289, 0.3238, 0.616], ["Zr", 0.986, 0.3382, 0.5872], ["Zr", 0.6928, 0.3758, 0.3876], ["O", 0.1286, 0.0036, 0.6349], ["O", 0.5996, 0.9901, 0.3648], ["O", 0.532, 0.4649, 0.9029], ["N", 0.7985, 0.3097, 0.3433], ["Zr", 0.7743, 0.148, 0.3889], ["O", 0.9928, 0.7817, 0.3598], ["O", 0.3202, 0.7449, 0.7206], ["P", 0.5713, 0.4677, 0.6678], ["N", 0.9194, 0.6688, 0.7937], ["O", 0.3416, 0.1584, 0.7565], ["O", 0.4989, 0.463, 0.2995], ["O", 0.1332, 0.2336, 0.4339], ["N", 0.7116, 0.1236, 0.7156], ["O", 0.5011, 0.9916, 0.6038], ["Zr", 0.5722, 0.6181, 0.3439], ["O", 0.2122, 0.3988, 0.7884], ["N", 0.364, 0.2957, 0.8436], ["O", 0.6372, 0.4126, 0.5474], ["O", 0.2685, 0.4884, 0.6868], ["Zr", 0.9223, 0.1664, 0.6973], ["N", 0.4039, 0.5139, 0.5377], ["N", 0.6853, 0.6717, 0.5158], ["O", 0.0825, 0.5658, 0.7932], ["O", 0.9625, 0.4842, 0.4074], ["P", 0.7772, 0.2437, 0.761], ["O", 0.5079, 0.1382, 0.6803], ["O", 0.894, 0.6027, 0.6289], ["O", 0.6949, 0.445, 0.4568], ["O", 0.5312, 0.8187, 0.4633], ["N", 0.9852, 0.3548, 0.666], ["Zr", 0.4824, 0.1558, 0.8106], ["O", 0.8269, 0.7931, 0.4199], ["N", 0.613, 0.3613, 0.8282], ["N", 0.7803, 0.381, 0.7418], ["O", 0.1795, 0.0041, 0.4445], ["P", 0.5452, 0.0289, 0.7062], ["Zr", 0.7307, 0.5208, 0.7767], ["Zr", 0.2994, 0.1917, 0.4138], ["O", 0.4933, 0.2955, 0.3796], ["H", 0.6802, 0.3506, 0.2161], ["H", 0.197, 0.218, 0.227], ["H", 0.6887, 0.4707, 0.2504], ["H", 0.7683, 0.3914, 0.2669], ["H", 0.3173, 0.2837, 0.8771], ["H", 0.0223, 0.9689, 0.807], ["H", 0.6207, 0.5387, 0.911], ["H", 0.3972, 0.0724, 0.9043]]}, "structure_after_r2scan": {"lattice_angstrom": [[11.424, 0.0, 0.0], [-5.712, 9.894, 0.0], [0.0, 0.0, 26.813]], "sites_fractional": [["W", 0.1841, 0.6793, 0.068], ["Se", 0.8509, 0.346, 0.0059], ["Se", 0.8518, 0.3456, 0.1308], ["W", 0.3514, 0.0124, 0.0687], ["Se", 0.0172, 0.679, 0.006], ["Se", 0.0181, 0.679, 0.131], ["W", 0.1846, 0.1792, 0.0686], ["Se", 0.8515, 0.8462, 0.0062], ["Se", 0.8509, 0.8457, 0.1309], ["W", 0.351, 0.5127, 0.0678], ["Se", 0.0178, 0.1785, 0.0061], ["Se", 0.0178, 0.1794, 0.1308], ["W", 0.5176, 0.8459, 0.0681], ["Se", 0.1838, 0.5124, 0.0056], ["Se", 0.1837, 0.5122, 0.1298], ["W", 0.5174, 0.3461, 0.0682], ["Se", 0.1846, 0.0123, 0.0064], ["Se", 0.1844, 0.012, 0.1309], ["W", 0.6845, 0.68, 0.0683], ["Se", 0.3501, 0.3449, 0.006], ["Se", 0.3517, 0.3473, 0.1304], ["W", 0.8511, 0.0124, 0.0685], ["Se", 0.518, 0.6795, 0.0057], ["Se", 0.5174, 0.6792, 0.1303], ["W", 0.6848, 0.1796, 0.0684], ["Se", 0.3511, 0.8463, 0.0059], ["Se", 0.3507, 0.8446, 0.1305], ["W", 0.852, 0.5124, 0.0688], ["Se", 0.5176, 0.1793, 0.0061], ["Se", 0.5183, 0.1803, 0.1307], ["W", 0.0175, 0.8453, 0.0686], ["Se", 0.6862, 0.5133, 0.0069], ["Se", 0.6843, 0.5132, 0.1305], ["W", 0.0172, 0.3452, 0.068], ["Se", 0.6848, 0.0129, 0.0061], ["Se", 0.6839, 0.0124, 0.1307], ["Zr", 0.5607, 0.7031, 0.5741], ["O", 0.2044, 0.7424, 0.6199], ["Zr", 0.3077, 0.274, 0.5541], ["P", 0.5208, 0.4213, 0.8467], ["O", 0.786, 0.7852, 0.5986], ["Zr", 0.7434, 0.7663, 0.6729], ["O", 0.1486, 0.0933, 0.5357], ["O", 0.7497, 0.5761, 0.3674], ["O", 0.9197, 0.7992, 0.6873], ["N", 0.925, 0.2616, 0.7624], ["N", 0.4486, 0.9878, 0.7578], ["O", 0.1653, 0.3337, 0.5209], ["O", 0.2297, 0.4695, 0.3884], ["Zr", 0.4997, 0.9303, 0.5282], ["Zr", 0.3939, 0.8089, 0.6419], ["O", 0.602, 0.5618, 0.6193], ["O", 0.0064, 0.8103, 0.5666], ["N", 0.3604, 0.5999, 0.2471], ["O", 0.5514, 0.7592, 0.6465], ["O", 0.3979, 0.0476, 0.8681], ["O", 0.4129, 0.7522, 0.5667], ["Zr", 0.2118, 0.2252, 0.7826], ["N", 0.7908, 0.3154, 0.5934], ["Zr", 0.744, 0.3287, 0.5067], ["Zr", 0.1472, 0.9078, 0.5112], ["O", 0.3204, 0.9256, 0.518], ["P", 0.2519, 0.4954, 0.5264], ["Zr", 0.7972, 0.6112, 0.564], ["O", 0.949, 0.1476, 0.5719], ["N", 0.9927, 0.2773, 0.3681], ["Zr", 0.9865, 0.157, 0.4931], ["O", 0.8239, 0.0626, 0.4456], ["Zr", 0.1843, 0.8711, 0.3891], ["Zr", 0.5738, 0.1988, 0.6019], ["N", 0.6556, 0.5678, 0.71], ["P", 0.4273, 0.0096, 0.2562], ["P", 0.2636, 0.3587, 0.6706], ["N", 0.2506, 0.5374, 0.2511], ["O", 0.5769, 0.5543, 0.8175], ["O", 0.5092, 0.5704, 0.4172], ["Zr", 0.1126, 0.4502, 0.7432], ["O", 0.1856, 0.8093, 0.7786], ["Zr", 0.3795, 0.6645, 0.4194], ["N", 0.1563, 0.2265, 0.7031], ["Zr", 0.0734, 0.7907, 0.6479], ["N", 0.4093, 0.3652, 0.676], ["O", 0.5896, 0.1459, 0.5269], ["Zr", 0.3732, 0.2549, 0.3023], ["Zr", 0.0456, 0.5553, 0.4718], ["O", 0.1643, 0.5131, 0.5675], ["P", 0.9669, 0.4098, 0.3495], ["P", 0.1471, 0.3155, 0.382], ["P", 0.3018, 0.8656, 0.7375], ["P", 0.8422, 0.7352, 0.3681], ["O", 0.2591, 0.2038, 0.2447], ["N", 0.2375, 0.5736, 0.4792], ["N", 0.4855, 0.7323, 0.3452], ["O", 0.385, 0.2878, 0.4816], ["N", 0.2341, 0.2633, 0.3526], ["O", 0.2781, 0.0491, 0.3569], ["O", 0.0349, 0.635, 0.7111], ["N", 0.3367, 0.8157, 0.3845], ["O", 0.9012, 0.5421, 0.5197], ["O", 0.9311, 0.3246, 0.5022], ["P", 0.0407, 0.6653, 0.7696], ["Zr", 0.9602, 0.9755, 0.5921], ["O", 0.4739, 0.1479, 0.2822], ["Zr", 0.5529, 0.4885, 0.4811], ["N", 0.4259, 0.8969, 0.2899], ["Zr", 0.2982, 0.1186, 0.6768], ["O", 0.0469, 0.0629, 0.8026], ["O", 0.7691, 0.7699, 0.3273], ["P", 0.4611, 0.8608, 0.3442], ["Zr", 0.8427, 0.4292, 0.6655], ["Zr", 0.7295, 0.8501, 0.475], ["O", 0.3869, 0.1899, 0.6], ["O", 0.6648, 0.8976, 0.5411], ["N", 0.7525, 0.4233, 0.2402], ["O", 0.1013, 0.7507, 0.4576], ["O", 0.6315, 0.3779, 0.6508], ["O", 0.7032, 0.2309, 0.4332], ["O", 0.9123, 0.9565, 0.5105], ["O", 0.6787, 0.1796, 0.804], ["N", 0.2485, 0.9219, 0.6935], ["O", 0.8582, 0.9865, 0.659], ["O", 0.2193, 0.321, 0.6148], ["Zr", 0.9861, 0.3364, 0.5859], ["Zr", 0.6872, 0.3701, 0.386], ["O", 0.1241, 0.0022, 0.6333], ["O", 0.5984, 0.9883, 0.3613], ["O", 0.5337, 0.4558, 0.9047], ["N", 0.7986, 0.3131, 0.3411], ["Zr", 0.7735, 0.1468, 0.3852], ["O", 0.9898, 0.7784, 0.3579], ["O", 0.3186, 0.7474, 0.7181], ["P", 0.5682, 0.4663, 0.6667], ["N", 0.9191, 0.6697, 0.7925], ["O", 0.34, 0.1627, 0.7548], ["O", 0.4951, 0.4557, 0.2984], ["O", 0.1292, 0.232, 0.4331], ["N", 0.7081, 0.1239, 0.7136], ["O", 0.5011, 0.9908, 0.6015], ["Zr", 0.5682, 0.6124, 0.3426], ["O", 0.2103, 0.3993, 0.7868], ["N", 0.3632, 0.2986, 0.8433], ["O", 0.6332, 0.4133, 0.5454], ["O", 0.2634, 0.488, 0.6852], ["Zr", 0.9208, 0.1643, 0.6961], ["N", 0.3996, 0.5104, 0.5374], ["N", 0.6816, 0.6697, 0.5139], ["O", 0.0799, 0.5646, 0.792], ["O", 0.963, 0.4819, 0.4055], ["P", 0.7739, 0.243, 0.7598], ["O", 0.5039, 0.1361, 0.6781], ["O", 0.8916, 0.5982, 0.6268], ["O", 0.6916, 0.4414, 0.455], ["O", 0.5284, 0.8148, 0.4617], ["N", 0.9814, 0.3514, 0.6638], ["Zr", 0.4788, 0.1553, 0.8097], ["O", 0.824, 0.791, 0.4176], ["N", 0.6094, 0.359, 0.8261], ["N", 0.7798, 0.3824, 0.7407], ["O", 0.179, 0.9999, 0.4428], ["P", 0.5423, 0.029, 0.7045], ["Zr", 0.7291, 0.5231, 0.7762], ["Zr", 0.2963, 0.1881, 0.4132], ["O", 0.4874, 0.2906, 0.3788], ["H", 0.6732, 0.3466, 0.2221], ["H", 0.1916, 0.1954, 0.2214], ["H", 0.7209, 0.4882, 0.2509], ["H", 0.7683, 0.3821, 0.2715], ["H", 0.3139, 0.2905, 0.876], ["H", 0.0178, 0.9681, 0.8056], ["H", 0.6137, 0.5405, 0.9126], ["H", 0.3769, 0.0552, 0.9022]]}, "definitions": "The barrier for holes is the channel's valence edge less the insulator's, and that for electrons is the insulator's conduction edge less the channel's. By our own rule, the glass's valence edge passes over one filled level for every 20 anions, which in oxides usually puts it 0.2 to 0.7 eV under the highest, and with nitrogen can put it further. Its conduction edge passes over up to as many empty levels that are spread over fewer than ten atoms.", "run_times": ["r²SCAN and HSE06 on the channel in our DFT code, 2 runs (3 to 12 atoms): 24 to 45 s each on 16 vCPUs (AMD EPYC, Intel Xeon).", "melt, quench and vibrations of the glass with PET-MAD, 6 runs (106 atoms): 2,125 to 3,042 s each on 4 vCPUs (AMD EPYC).", "r²SCAN relaxation of the glass in our DFT code, 6 runs (106 atoms): 198 to 1,381 s each on 16 vCPUs (AMD EPYC, Intel Xeon).", "levels of the glass in our DFT code, once with HSE06 and twice with dielectric-dependent PBE0, 6 runs (106 atoms): 187 to 373 s each on 16 vCPUs (AMD EPYC).", "melt and quench of the film with PET-MAD, 16 runs (135 atoms): 894 to 3,313 s each on 4 vCPUs (AMD EPYC, Intel Xeon).", "relaxation of the sheet on the film with PET-MAD and D3, 16 runs (171 atoms): 545 to 846 s each on 4 vCPUs (AMD EPYC).", "r²SCAN+rVV10 relaxation of the stack in our DFT code, 16 runs (171 atoms): 83 to 213 s each on 16 vCPUs (AMD EPYC, Intel Xeon)."]}